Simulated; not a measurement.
{"formula": "GdZnAsO", "space_group": "P4/nmm", "property": "magnetocrystalline anisotropy and orbital moments", "method": {"name": "r²SCAN with spin–orbit coupling, in the projected form, by second variation, and then self-consistently", "program": "dft", "known_error": "On insulators of Gd and Eu in our tests, the results that passed our checks missed the measured anisotropy by up to 0.4 meV for each such atom. r²SCAN has no unique form for spins that can tilt. On 60 random magnets with small cells, in the DFT code but with older PAW data and coarser k-meshes, the spin–orbit part in its multicollinear form, which we trust less, differed from the projected form's by a median of 21%, and had the other sign for 6."}, "notes": ["In the calculated order, spins are opposed in all of the Gd–Gd pairs at 3.60 Å and in none at 3.97 Å. The real crystal's pattern can be another.", "A half-filled f shell has next to no orbital moment, so its own anisotropy is small. In our tests on gadolinium and on compounds of it and of europium, the results that passed our checks missed the measured anisotropy by up to 0.4 meV for each such atom in insulators, in r²SCAN, and by up to 1.8 in metals, in PBEsol.", "The anisotropy is for 0 K, and includes the dipolar energy. We haven't tested the orbital moments against measurements.", "The remaining notes are on the crystal's structure and ground state.", "The gap in r²SCAN is typically 20 to 30% too narrow, by our tests.", "r²SCAN can choose the wrong magnetic order, or give one to a crystal that really has none."], "caution": "Some of these results are doubtful; see the notes after them.", "structure": {"origin_choice": 2, "cell": {"a": 3.967, "c": 8.923}, "sites": [["Gd", "2c", 0.25, 0.25, 0.3738], ["Zn", "2a", 0.75, 0.25, 0], ["As", "2c", 0.25, 0.25, 0.822], ["O", "2b", 0.75, 0.25, 0.5]], "relaxed_in": "r²SCAN", "starting_structure": "a calculated one from the Materials Project"}, "values": {"anisotropy_constant_MJ_per_m3": -0.29, "anisotropy_energy_meV_per_magnetic_atom": -0.12, "easy_plane_at_right_angles_to": "c", "direction_is_clear_of_the_known_error": false, "orbital_moments_μB": {"spins along c": {"Gd": 0.019}, "spins along a": {"Gd": 0.017}}}, "ground_state": {"method": "r²SCAN", "program": "dft", "energy_above_hull_meV_per_atom": 0, "magnetic_order": "antiferromagnetic"}, "notes_on_the_results": {"notes": ["Spin–orbit coupling is added to the collinear state by second variation, and then self-consistently. In r²SCAN the spin moments within atomic spheres are Gd ±6.85 μB. Without spin–orbit coupling, and on a rough k-mesh, the gap is about 1.4 eV. With the coupling, the narrowest in the self-consistent runs is 1.25 eV.", "The spins come out lying in the plane at right angles to c. Along c they cost 0.125 meV per magnetic atom more, so K = −0.285 MJ/m³, to within about 0.003 from the k-points and their smearing. K is less than semilocal functionals can miss by for half-filled f shells, so which direction is easier isn't settled.", "In meV per magnetic atom, the energy along a less that along c is made of +0.075 from spin–orbit coupling in second variation, −0.004 from making it self-consistent and −0.196 from the dipolar fields between the atoms (without a sample's shape). Half the change in each element's spin–orbit energy is Gd +0.047, Zn −0.001, As −0.012, O +0.008. That splits what two elements cause together equally between them, and would add up to the first part if second order were exact. Here the shares add up to +0.042, which is far from it, so they are at best a rough guide to which element causes the anisotropy.", "Orbital moments are means over a site's atoms, projected on orthogonalised (Löwdin) atomic orbitals, in second variation, and positive where parallel to the atom's spin.", "The dipolar part is summed over the spin density of the run without spin–orbit coupling. It leaves out each atom's field on itself, taking an atom to be all the points that lie nearest to it. With touching spheres as the atoms, it would be −0.195 meV per magnetic atom, in place of −0.196.", "In its projected form, r²SCAN sees the spin density only along the direction that is being tested, so a tilt of the spins away from that direction has no exchange field.", "The finest k-mesh has 512 points, with a smearing of 0.05 eV. The directions are compared by their free energies at that smearing. The PAW data and the cutoff, of 594 eV, are the defaults of the DFT code."]}, "run_times": {"this_property": ["r²SCAN single point (8 atoms, 64 k-points, spin-polarised): 41 s on 4 vCPUs (Intel Xeon).", "NumPy and SciPy, dipolar sum over the spin density: 11 s on 4 vCPUs (Intel Xeon).", "r²SCAN single point with force-theorem magnetic anisotropy, continued from the converged state, 2 runs (8 atoms, 64 k-points, spin-polarised): 92 s and 3.9 min (512-point k-mesh for the non-self-consistent bands) on 4 vCPUs (Intel Xeon).", "r²SCAN+SOC single point, 2 runs (8 atoms, 512 k-points, non-collinear): 5.7 to 12 min each on 4 vCPUs (Intel Xeon).", "Together these used 97 vCPU-minutes."]}}